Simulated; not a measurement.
{"formula": "AgGeNbO5", "space_group": "C2/c", "property": "surface energy and band edges", "of": {"face": "(1 1 -1)", "terminations": ["O, with O at 0.17 Å and O at 0.38 Å beneath it as cut", "O, with O at 0.16 Å and Ag at 0.70 Å beneath it as cut"]}, "method": {"name": "r²SCAN on a slab", "program": "dft"}, "notes": ["The cut breaks 9.5 Ag–O (2.52 to 2.76 Å), 4.8 Nb–O (1.95 to 1.98 Å) and 2.4 Ge–O (1.75 Å) bonds per nm², for the two new faces together.", "The slab's two sides differ, so its energy and stress are their means, and any pair of numbers is in the order of the terminations.", "The slab is bare and stoichiometric. A learned potential (PET-OMat) chose its cut.", "The remaining notes are on the crystal's structure and ground state.", "r²SCAN puts Cu's and Ag's filled d levels too high, so such a compound's gap is typically 0.8 to 1.5 eV too narrow, and can close."], "caution": "Some of these results are doubtful; see the notes after them.", "structure": {"cell": {"a": 6.872, "b": 9.044, "c": 7.458, "beta": 114.95}, "sites": [["Ag", "4e", 0, 0.3287, 0.25], ["Ge", "4e", 0, 0.6853, 0.25], ["Nb", "4a", 0, 0, 0], ["O", "4e", 0, 0.0629, 0.25], ["O", "8f", 0.0988, 0.2029, 0.6147], ["O", "8f", 0.1987, 0.4327, 0.9109]], "relaxed_in": "r²SCAN", "starting_structure": "a calculated one from the Alexandria database", "slab": {"atoms": 128, "thickness_A": 20.0, "surface_cell": {"a": 7.72, "b": 11.36, "gamma": 107.0}}}, "values": {"mean_surface_energy_J_per_m2": null, "ionisation_energy_eV": null, "electron_affinity_eV": null}, "ground_state": {"method": "r²SCAN", "program": "dft", "energy_above_hull_meV_per_atom": 25, "magnetic_order": "none"}, "notes_on_the_results": {"notes": ["As cut, the slab has an electric field inside, from a polar cut or from charge that passes between its sides, and it wasn't relaxed. Another termination of this face needn't have one. Such a field tilts a slab's levels, and makes its energy depend on its thickness. So its figures are unreliable, and none is given as a value."], "on_the_method": {"known_error": "None applies, since it gives no value."}}, "run_times": {"this_property": ["The learned potential PET-OMat, first guess at the structure, which DFT may not use (16 atoms): 13 s on 4 vCPUs (AMD EPYC).", "The learned potential PET-OMat, screening and relaxations of candidate slabs, 4 runs (at most 128 atoms): from 3.2 min (1 face) to 23 min (15 faces) on 16 vCPUs (AMD EPYC), summing to 36 min.", "r²SCAN relaxation in a fixed cell, 4 runs (cell with vacuum): from 31 s (64 atoms, 6 k-points, 10 steps) to 84 s (96 atoms, 6 k-points, 12 steps) on 16 vCPUs, summing to 3.5 min.", "r²SCAN single point, 17 runs: from 5 s (32 atoms, 30 k-points) to 9.2 min (128 atoms, 35 k-points, cell with vacuum) on 16 vCPUs, summing to 24 min.", "r²SCAN single point, 3 runs (16 atoms): from 18 s to 24 s (both of those: 60 k-points) on 4 vCPUs (Intel Xeon), summing to 61 s.", "r²SCAN single point with band energies, 2 runs (cell with vacuum): 35 s (64 atoms, 12 k-points, bands at 29 k-points) and 99 s (96 atoms, 9 k-points, bands at 14 k-points) on 16 vCPUs.", "r²SCAN single point with band energies, 2 runs (16 atoms, 45 k-points, bands at 1 k-point): 11 to 13 s each on 4 vCPUs (Intel Xeon).", "HSE06 single point with band energies (16 atoms, 45 k-points, bands at 3 k-points): 16 s on 16 vCPUs (AMD EPYC).", "HSE06 single point, 2 runs (cell with vacuum): 52 s (64 atoms, 4 k-points) and 1.8 min (48 atoms, 6 k-points) on 16 vCPUs.", "Together these used 18 vCPU-hours.", "These runs were for 5 cuts of its faces together."]}}